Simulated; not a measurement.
{"formula": "La4Cu6MnS10", "space_group": "P-1", "property": "the gap in a hybrid made for molecules, with unscreened exchange at long range", "method": {"name": "a long-range corrected hybrid, starting from the crystal as relaxed in r²SCAN", "program": "dft", "settings": {"hybrid": "LC-wPBE"}, "run_in": "LC-ωPBE", "as_run": ["The DFT code calculated the crystal as relaxed in r²SCAN, with no atom moved and in its magnetic order, in LC-ωPBE, which has no exact exchange at short range and 100% at long range, on PBE."], "in_general": "CAM-B3LYP (Yanai et al., 2004) and LC-ωPBE (Vydrov and Scuseria, 2006) lack a crystal's screening. Spin–orbit coupling and zero-point motion are left out. Allowing for those, in our tests CAM-B3LYP's gaps were 1 to 3 eV too wide in semiconductors and main-group oxides, and LC-ωPBE's 4 to 5, reaching 5 and 7 with partly filled d shells. CAM-B3LYP was within about 1 eV in alkali halides and alkaline-earth fluorides. The DFT code gives the levels and the moments. Our own scripts find the band edges, taking levels between the k-mesh's points from a like hybrid of shorter range."}, "notes": ["The DFT code calculated the crystal as relaxed in r²SCAN, with no atom moved and in its magnetic order, in LC-ωPBE, which has no exact exchange at short range and 100% at long range, on PBE."], "structure": {"cell": {"a": 6.604, "b": 7.301, "c": 8.822, "alpha": 83.56, "beta": 74.3, "gamma": 89.86}, "sites": [["La", "2i", 0.2234, 0.426, 0.6722], ["La", "2i", 0.4421, 0.0899, 0.2523], ["Cu", "2i", 0.057, 0.8391, 0.5492], ["Cu", "2i", 0.1671, 0.4041, 0.0734], ["Cu", "2i", 0.2764, 0.7039, 0.1543], ["Mn", "1a", 0, 0, 0], ["S", "2i", 0.0293, 0.9142, 0.283], ["S", "2i", 0.1802, 0.4069, 0.3315], ["S", "2i", 0.1804, 0.6924, 0.9187], ["S", "2i", 0.372, 0.2056, 0.9258], ["S", "2i", 0.41, 0.7707, 0.4997]], "relaxed_in": "r²SCAN", "starting_structure": "a measured one from the Crystallography Open Database"}, "values": {"band_gap_by_LC-ωPBE_in_eV": 7.19}, "notes_on_the_results": {"notes": ["Band gap (LC-ωPBE): 7.19 eV, direct. That is in the zone of the magnetic cell, which is twice as large as the crystal's primitive cell and folds its bands. r²SCAN's own gap is 1.73 eV, and direct.", "Moments in LC-ωPBE: Mn 4.46 (4.34 before) μB, with a net moment of 0.00 μB per formula unit."]}, "run_times": {"this_calculation": ["LC-ωPBE single point (42 atoms, 8 k-points, spin-polarised): 21 min on 32 vCPUs (Intel Xeon).", "The DFT code, double-range-separated hybrid single point with band energies (42 atoms, 8 k-points, bands at 5 k-points, spin-polarised): 18 min on 32 vCPUs (AMD EPYC).", "Together these used 21 vCPU-hours."]}}